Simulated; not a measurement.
{"property": "capture of carriers at a defect's level", "host": "bixbyite In₂O₃", "formula": "In2O3", "space_group": "Ia-3", "defect": "F on a site of O next to an interstitial F", "symbol": "F_O–F_i", "level": "(+1/0)", "series": ["Capture at the levels of F_O–F_i in bixbyite In₂O₃", "Capture at the (+1/0) level of F_O in bixbyite In₂O₃, alone and with a neighbouring defect", "Capture at the (+1/0) level of F_i in bixbyite In₂O₃, alone and with a neighbouring defect"], "method": "Every value is calculated by DFT, and not measured, in our plane-wave PAW DFT code. Each is under its method's name: the screened hybrid HSE06; DD-r²SCAN, which is r²SCAN with a share of 1/ε∞ = 0.232 of unscreened exact exchange; the middle-range hybrid HISS; or plain r²SCAN, whose gap is too narrow. The cell has 160 sites, on r²SCAN's lattice, with one mean-value k-point and smooth cutoffs centred on 510 eV (HSE06 and HISS) and 570 eV (DD-r²SCAN and r²SCAN). Each charge's start came from a search of many sites, shapes and spins in r²SCAN and HSE06, on an earlier build. HSE06 relaxed those starts. To find two states that a downhill path joins, one charge's structure is then given the other charge and relaxed. Each method relaxed both states at those spins, and followed each along the line through the minima, with closed shells kept unpolarised. Lower electronic states were searched for at both minima's structures, and not at the other points. The points take a looser SCF tolerance than the default, which moved a test's energy by under 0.2 meV. Where the carrier leaves its orbital on the defect, the difference of the two curves is extended as a straight line. Levels have Kumagai and Oba's correction (Phys. Rev. B 89, 195205), and count from that method's own band edges. The ions beyond the cell are added, as a second vibration that a point charge displaces, to the relaxation energies, Huang–Rhys factors, light, barriers and cross-sections. Cross-sections follow Alkauskas, Yan and Van de Walle (Phys. Rev. B 90, 075202), on each method's anharmonic curves. All take HSE06's electron–phonon coupling with the bands within 26 meV of the edge, uncorrected for the cell's charge, and a point charge's Sommerfeld factor at HSE06's harmonic mean mass. That analysis is by our own code. There is no spin–orbit coupling, dispersion term, vibrational entropy or narrowing of the gap by vibrations.", "lab_check": {"result": "This kind missed most of the marks that were set before it was compared with measurements. Only its levels passed. The figures are HSE06's, mostly for Si, Ge and GaN, and no gate oxide or silicon nitride was checked.", "levels": "Passed in HSE06 and DD-r²SCAN, and missed in the other two. 55 of 57 were found, and missed by 0.13 eV on average (10% of the gap), and by up to 0.67. DD-r²SCAN's missed by 0.13, HISS's by 0.18 and r²SCAN's by 0.28. Differences within a host missed by 0.14 eV, which is 90% of their mean size, though those over 0.2 eV had the right sign in 93% of pairs. The only three in oxides (Ga₂O₃ and ZnO) were all about 0.4 eV too shallow (34 to 71% of their depth). HSE06's gaps of GaN and AlN are 8% too narrow, and the other hybrids' 5 to 16% too wide. Oxides' gaps may be further off.", "relaxation_energies": "Missed. 20 were too large by 0.17 eV on average (53% of the measured mean), as an offset and not a factor, and the other hybrids' were larger still. In GaN about 0.07 eV of that comes from how the measured ones are defined. Changes within a host were good to 28%, and those over 0.1 eV had the right sign in 96% of pairs. Ten phonon energies were 37% too low, largely as they leave out the ions beyond the cell.", "light": "Missed. All 16 energies were too low, by 0.45 eV on average (17%; DD-r²SCAN's missed by 12% and HISS's by 11%) and by up to 1.3 in ZnO, though changes over 0.2 eV within a host all had the right sign. Ten widths in GaN were within 11% on average, but their order was unreliable.", "cross_sections": "Missed badly. 30 of 44 got a value. The 16 that release under three times their relaxation energy were off by a median factor of 10, and by up to 10⁵. The other 14 were off by a median factor of about 6,000, and by up to 10¹⁰ or more, nearly all too low, as were all 7 at attractive centres.", "barriers": "Missed. The cross-sections' own had a value for only 11, which missed by 0.02 eV on average, or as much as their size. Of the 16 classical barriers on the curves, 8 were under 0.1 eV, and the rest were 0.12 to 2.3 eV. So a high barrier or a small cross-section here doesn't show that the real capture is slow."}, "known_error": "A random sample, of 69 levels of 25 defects, was repeated in HSE06 in a cell about twice as large, at one k-point. In gaps over 2 eV the levels moved by 0.3% of the gap on average, the relaxation energies by 1.5% of their mean and the barriers by 5% of theirs. In narrower gaps those were 1.3%, 7% and 27%, the last mostly in a few cases. Cross-sections typically moved under twofold, but at worst by over 10⁵ (in Ge). By the later, fuller set of those repeats, about one in nine distances between the minima, and one in seven Huang–Rhys factors, moved by 10% or more. Searching 26 crossings in all coordinates changed their barriers by about 20% of their mean, and lowered 5 by over 0.1 eV. In a small cell, VASP's HSE06 repeated 172 sums of the two relaxation energies to 0.3% of their mean in the wider gaps, and to 0.5% in the narrower. In one more it ended in another electronic state, and was 55% higher. A barrier that rests on an extended curve is rough. Searching 61 defects again, with three times the random moves, found a lower state at 7 of their 183 stable charges (4%).", "definitions": "Q is the mass-weighted distance along the straight line from the higher charge's minimum (x = 0) to the lower's (x = 1). A charge's relaxation energy is its energy at the other's structure above its own minimum. Its phonon energy is from the cell's curvature along Q about that minimum, and its Huang–Rhys factor counts the phonons in its relaxation. A barrier on the curves is the least classical energy at which the two states meet, with the carrier at its band's edge. Tunnelling or a crossing off the line can make a real activation energy far lower, and a repulsive centre's field adds to it. Marcus's is (released − λ)²/4λ, for the mean relaxation energy λ, where the two are within twofold. A capture is inverted if it releases more than the final charge's relaxation energy. Light's energies are vertical ones, between the level and that band's edge. They're given where they lie in the gap and both charges keep the carrier on the defect, and don't show that it glows. A width is at half height, for a Gaussian. It takes one vibration along the line for all those in the cell, and so is narrower than they would give wherever soft and stiff ones both take part. A cross-section is for direct capture by many phonons alone, into one final structure, and is the coefficient over √(3kT/m), with the density-of-states mass. It leaves out capture through excited or hydrogen-like states, other vibrations, Auger capture and light, so a real one can be far larger. The carrier is taken to be in its band, though many oxides trap holes by themselves. A host's atom between the sites, with an empty site beside it, has sometimes just swung aside by about 1 Å, with its bonds whole. A small v is a vacancy.", "notes_with_values_in_HSE06_unless_they_name_another_method": ["In this host HSE06 traps a hole with no defect, about 0.12 eV from its band's edge. So a defect binds one only by as much as its level is deeper than that.", "Some of these results are doubtful; see the notes after them."], "band_gap_eV": {"HSE06": 2.6, "DD-r²SCAN": 3.52, "HISS": 3.55, "r²SCAN": 1.67}, "level_above_valence_band_eV": {"HSE06": 0.32, "DD-r²SCAN": 0.9, "HISS": 0.86}, "distance_between_the_minima_u½Å": {"HSE06": 3.22, "DD-r²SCAN": 5.23, "HISS": 5.35}, "longest_move_of_an_atom_Å": {"HSE06": 0.22, "DD-r²SCAN": 0.49, "HISS": 0.5}, "part_of_each_relaxation_energy_from_ions_beyond_the_cell_eV": 0.22, "states": [{"charge": 1, "net_spin_μB": 1, "structure_in_HSE06": "One F lies between the sites, with 3 In at 2.16 to 2.31 Å, 3 O at 2.36 to 2.69 Å and 1 F at 2.42 Å. One F lies 0.44 Å from a 4-fold site of O, with 4 In at 2.12 to 2.75 Å, 1 F at 2.42 Å and 2 O at 2.66 to 2.72 Å. Those two atoms are 2.42 Å apart.", "relaxation_is_a_rough_one_from_an_extended_curve_in": "HSE06, DD-r²SCAN and HISS", "relaxation_energy_eV": {"HSE06": 0.82, "DD-r²SCAN": 1.22, "HISS": 1.45}, "phonon_energy_meV": {"HSE06": 22, "DD-r²SCAN": 20, "HISS": 21}, "Huang_Rhys_factor": {"HSE06": 31.0, "DD-r²SCAN": 52.0, "HISS": 61.0}}, {"charge": 0, "net_spin_μB": 0, "structure_in_HSE06": "One F lies between the sites, with 3 In at 2.16 to 2.38 Å, 1 F at 2.39 Å and 4 O at 2.45 to 2.71 Å. One F lies 0.60 Å from a 4-fold site of O, with 3 In at 2.10 to 2.27 Å, 1 F at 2.39 Å and 2 O at 2.63 to 2.70 Å. Those two atoms are 2.39 Å apart.", "relaxation_energy_eV": {"HSE06": 1.1, "DD-r²SCAN": 1.7, "HISS": 1.76}, "phonon_energy_meV": {"HSE06": 27, "DD-r²SCAN": 27, "HISS": 27}, "Huang_Rhys_factor": {"HSE06": 35.0, "DD-r²SCAN": 58.0, "HISS": 60.0}}], "electron_capture": {"reaction": "F_O–F_i(+1) + e⁻ → F_O–F_i(0)", "centre": "attractive", "energy_released_eV": {"HSE06": 2.29, "DD-r²SCAN": 2.62, "HISS": 2.69}, "Marcus's_barrier_eV": {"HSE06": 0.46, "DD-r²SCAN": 0.23, "HISS": 0.18}, "emitted_light_eV": {"HSE06": 1.19, "DD-r²SCAN": 0.92, "HISS": 0.92}, "its_width_at_0_K_eV": {"HSE06": 0.49, "DD-r²SCAN": 0.48, "HISS": 0.48}, "doubts_on_the_cross_section": "An attractive centre often captures much faster through its hydrogen-like states.", "direct_multiphonon_cross_section_at_300_K_cm²": {"HSE06": 4.6e-18}, "in_HSE06": {"coupling_eV_per_u½Å": 0.02, "coupling_taken_at": "F_O–F_i(+1)", "Sommerfeld_factor_at_300_K": 7.3, "coefficient_at_300_K_cm³_per_s": 1.1e-10, "cross_section_cm²": {"150 K": 3.8e-19, "450 K": 2e-17}, "its_activation_energy_near_300_K_eV": 0.1}}, "hole_capture": {"reaction": "F_O–F_i(0) + h⁺ → F_O–F_i(+1)", "centre": "neutral", "energy_released_eV": {"HSE06": 0.32, "DD-r²SCAN": 0.9, "HISS": 0.86}, "barrier_rests_on_an_extended_curve_in": "HSE06, DD-r²SCAN and HISS", "barrier_on_the_curves_eV": {"HSE06": 0.08, "DD-r²SCAN": 0.03, "HISS": 0.08}, "Marcus's_barrier_eV": {"HSE06": 0.11, "DD-r²SCAN": 0.05, "HISS": 0.09}, "absorbed_light_that_frees_the_carrier_eV": {"HSE06": 1.42, "DD-r²SCAN": 2.6, "HISS": 2.62}, "direct_multiphonon_cross_section_at_300_K_cm²": {"HSE06": 3.6e-16}, "in_HSE06": {"coupling_eV_per_u½Å": 0.012, "coupling_taken_at": "F_O–F_i(+1)", "Sommerfeld_factor_at_300_K": 1.0, "coefficient_at_300_K_cm³_per_s": 1.9e-09, "cross_section_cm²": {"150 K": 1.3e-16, "450 K": 5.7e-16}, "its_activation_energy_near_300_K_eV": 0.03}}, "agreement_between_methods": {"the_level_lies": {"in the gap's lower half": "HSE06, DD-r²SCAN and HISS"}, "the_lower_barrier_on_the_curves_is": {"the hole's": "HSE06, DD-r²SCAN and HISS"}, "the_electron's_capture_is": {"inverted": "HSE06, DD-r²SCAN and HISS"}, "the_hole's_capture_is": {"not inverted": "HSE06, DD-r²SCAN and HISS"}, "range_of_λ_among_the_hybrids_as_percent_of_its_mean": 48}, "atoms_in_HSE06": {"orbital_that_takes_the_carrier": "By Löwdin's projections at x = 0.5 and one k-point, which can make like atoms differ, it has 39% on O1 (mostly p), 27% on O8 (mostly p) and 7% on O9 (mostly p), and 15% on the half of the atoms that is furthest from the defect.", "bonds_and_near_distances_that_change_most_Å_from_+1_to_0": ["O1–O8 2.46 → 2.70", "O1–In5 2.474 → 2.290", "In3–F1 2.305 → 2.171", "O1–In2 2.237 → 2.113", "In6–O8 2.209 → 2.104", "O7–In5 2.208 → 2.288", "In5–F1 2.306 → 2.377"], "columns": "atom | place at x = 0, in Å from the defect's middle | move to x = 1, in Å | moments at x = 0 and 1, in μB | Bader charges likewise", "nearest_atoms": ["F1 | 0.59 1.05 -0.08 | -0.21 -0.07 0.01 | 0.04 0.00 | -0.79 -0.81", "F2 | -0.59 -1.05 0.08 | -0.11 -0.10 -0.09 | 0.00 0.00 | -0.81 -0.81", "In1 | -1.25 -2.35 1.63 | 0.00 0.00 0.01 | 0.00 0.00 | 2.01 2.01", "In2 | 1.42 0.02 1.63 | 0.02 0.08 -0.03 | 0.01 0.00 | 2.01 2.01", "In3 | -1.18 0.45 -1.43 | -0.03 -0.01 -0.01 | 0.00 0.00 | 2.04 2.04", "In4 | 0.99 -2.27 -1.04 | 0.00 0.01 0.01 | 0.00 0.00 | 1.99 1.99", "In5 | 1.63 2.87 -1.05 | 0.01 -0.08 0.09 | 0.00 0.00 | 2.02 2.01", "O1 | 2.78 1.52 0.67 | -0.12 0.03 -0.01 | 0.54 0.00 | -0.97 -1.30", "O2 | 0.13 2.02 -2.33 | 0.01 0.00 0.01 | 0.00 0.00 | -1.30 -1.30", "O3 | 0.20 -3.55 0.56 | 0.00 -0.01 0.01 | 0.00 0.00 | -1.31 -1.31", "O4 | 0.28 1.53 2.55 | -0.05 0.01 0.02 | 0.02 0.00 | -1.30 -1.30", "O5 | 0.21 -0.83 -2.50 | -0.01 0.00 -0.02 | 0.00 0.00 | -1.30 -1.31", "O6 | -2.18 1.43 0.16 | -0.06 0.00 0.00 | 0.00 0.00 | -1.30 -1.31", "O7 | 2.45 4.22 -2.60 | -0.01 -0.01 0.02 | 0.00 0.00 | -1.31 -1.31", "O8 | 5.15 1.89 0.12 | 0.13 0.02 -0.02 | 0.29 0.00 | -1.16 -1.31", "In6 | 6.74 2.88 -1.04 | 0.03 -0.01 0.01 | 0.01 0.00 | 1.97 1.97", "O9 | 7.88 1.44 0.17 | 0.12 0.00 0.01 | 0.04 0.00 | -1.29 -1.32"]}, "curves_in_HSE06": {"columns": "x | Q in u½Å | the cell's energy in eV above its own minimum, of F_O–F_i(+1) | of F_O–F_i(0). Brackets mark a point that the curve leaves out, as one charge's electrons are changing their state there or before it, and a dash one that wasn't obtained.", "points": ["-1.93 | -6.22 | 2.610 | (6.061)", "-1.44 | -4.64 | 1.411 | (4.739)", "-0.96 | -3.11 | 0.613 | 3.256", "-0.50 | -1.61 | 0.159 | 1.937", "0.00 | 0.00 | 0.000 | 0.877", "0.25 | 0.81 | 0.035 | 0.498", "0.50 | 1.61 | 0.132 | 0.224", "0.75 | 2.42 | (0.272) | 0.057", "1.00 | 3.22 | (0.383) | 0.000", "1.39 | 4.49 | (0.524) | 0.146", "1.80 | 5.79 | (0.971) | 0.610", "2.20 | 7.08 | (1.750) | 1.412", "2.60 | 8.39 | – | 2.617"]}, "host_crystal": {"primitive_cell_Å": ["5.0785 5.0785 5.0785", "5.0785 -5.0785 -5.0785", "-5.0785 5.0785 -5.0785"], "supercell_matrix": [[-1, 1, 0], [-1, -1, -2], [-1, -2, -1]], "nearest_image_Å": 14.4, "means_over_directions_in_r²SCAN": {"optical_permittivity": 4.31, "static_permittivity": 10.5, "mean_longitudinal_optical_phonon_meV": 70}, "masses_of_one_band_and_valley_in_HSE06": {"electron": {"density_of_states": 0.22, "harmonic_mean": 0.22}, "hole": {"density_of_states": 5.0, "harmonic_mean": 4.4}}}, "notes_on_the_results": {"notes_with_values_in_HSE06_unless_they_name_another_method": ["In DD-r²SCAN and HISS an atom ended over 0.25 Å from its start, so the values are for another structure than HSE06's.", "In HISS the carrier changes its orbital on the defect between the minima. The curves keep to one orbital, so barriers beyond that change are less sure.", "In r²SCAN a carrier spread over the cell on relaxing, so there are no values.", "With no defect, this host traps two holes in HSE06 as an O–O bond, and this level is little deeper than that, if at all. "]}, "run_times": ["HSE06 relaxation and search for lower electronic states in our DFT code, 3 runs (161 atoms): 22 to 44 s each on one H100.", "HSE06 in our DFT code: both charges' relaxations, the points of both curves, and the searches for lower electronic states (161 atoms): 258 s on one H100.", "HSE06 relaxation of the perfect supercell, and band edges in the primitive cell, in our DFT code (160 atoms): 18 s on one H200.", "HSE06 electron–phonon couplings with the band edges in our DFT code (161 atoms): 182 s on one H100.", "DD-r²SCAN in our DFT code: both charges' relaxations, the points of both curves, and the searches for lower electronic states (161 atoms): 434 s on one H100.", "DD-r²SCAN relaxation of the perfect supercell, and band edges in the primitive cell, in our DFT code (160 atoms): 16 s on one H100.", "HISS in our DFT code: both charges' relaxations, the points of both curves, and the searches for lower electronic states (161 atoms): 320 s on one H100.", "HISS relaxation of the perfect supercell, and band edges in the primitive cell, in our DFT code (160 atoms): 38 s on one H200.", "r²SCAN in our DFT code: both charges' relaxations, the points of both curves, and the searches for lower electronic states (161 atoms): 1,366 s on 32 vCPUs (AMD EPYC 9755).", "r²SCAN relaxation of the perfect supercell, and band edges in the primitive cell, in our DFT code (160 atoms): 84 s on 32 vCPUs (Intel Xeon)."]}